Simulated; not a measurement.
{"formula": "KCaBr2Cl", "space_group": "Cmcm", "property": "refractive index and optical absorption", "method": {"name": "r²SCAN+rVV10 by independent particles, moved to HSE06's gap, without excitons, local fields, phonons or spin–orbit coupling", "program": "dft", "known_error": "In our tests on 54 crystals with direct gaps over 1.2 eV, it missed the refractive index measured below the gap by 3% on average, while Abbe numbers were about a quarter too high, and absorption near the edge was often only half the measured."}, "notes": ["The onsets rest on HSE06's gap, which is too narrow in such halides, and leave out excitons, which lower a real edge and so take back part of that error. In our tests on five, that gap lay from 1.5 eV under the measured edge of absorption to 0.3 above it.", "Coordinates of k are in the reciprocal axes of the conventional cell.", "The remaining notes are on the crystal's structure and ground state.", "The gap of a halide in r²SCAN+rVV10 is typically 25 to 35% too narrow, by our tests."], "caution": "Some of these results are doubtful; see the notes after them.", "structure": {"cell": {"a": 4.218, "b": 13.89, "c": 10.166}, "sites": [["K", "4c", 0, 0.265, 0.25], ["Ca", "4a", 0, 0, 0], ["Br", "8f", 0, 0.3633, 0.5577], ["Cl", "4c", 0, 0.9309, 0.25]], "relaxed_in": "r²SCAN+rVV10", "starting_structure": "a calculated one, made by putting other elements into a structure from the Materials Project or the Crystallography Open Database and relaxing it with the learned potential PET-OMat"}, "values": {"refractive_index_at_long_wavelengths": 1.71, "electronic_permittivity": 2.94, "refractive_index_at_589_nm": 1.74, "refractive_index_at_589_nm_by_polarisation": {"along a": 1.75, "along b": 1.74, "along c": 1.72}, "birefringence_at_long_wavelengths": 0.027, "birefringence_at_589_nm": 0.03, "abbe_number": 40, "onset_of_direct_absorption_at_1_per_μm_eV": 6.29, "onset_above_band_gap_eV": 0.33, "onset_of_direct_absorption_at_10_per_μm_eV": 6.64, "direct_absorption_at_589_nm_per_μm": 0, "efficiency_of_an_ideal_solar_cell_0.5_μm_thick_by_direct_absorption_percent": 0.0}, "ground_state": {"method": "r²SCAN+rVV10", "program": "dft", "energy_above_hull_meV_per_atom": 0, "magnetic_order": "none"}, "notes_on_the_results": {"notes": ["Every transition is moved up by 0.72 eV, which makes the least direct gap 6.00 eV, as in HSE06. The band gap in HSE06 is 5.96 eV, and without phonons nothing is absorbed between the two.", "The transition across r²SCAN+rVV10's least direct gap, at the zone-boundary point k = (0, 1, 0), is forbidden or nearly so: its Kane energy 2|p|²/m is under 0.01 eV. The first transition at that point whose mean Kane energy is 1 eV or more lies 0.36 eV higher.", "Some polarisation reaches 1 per μm at 6.11 eV, and at 6.33 eV all of them do, a spread of 0.23 eV. By axis, it is first reached at 6.33 eV along a, 6.28 eV along b and 6.11 eV along c. In between, the strongest absorption falls back to 1.7 per μm, at 6.33 eV.", "Up to 13 eV, the mean ε₂, smoothed by 0.1 eV, has a peak of 4.8 at 9.4 eV.", "Spin–orbit coupling, which is left out, narrows the band gap by 0.08 eV, and may move the onsets by as much."]}, "run_times": {"this_property": ["HSE06 single point with band energies (10 atoms, 24 k-points, bands at 4 k-points): 21 s on 16 vCPUs (Intel Xeon).", "r²SCAN+rVV10 single point with independent-particle optics (10 atoms, 81 k-points, 103 bands, k·p interpolation between the k-points): 87 s on 4 vCPUs (Intel Xeon).", "r²SCAN+rVV10 single point with independent-particle optics (10 atoms, 81 k-points, 1 k-point for the optics, 40 empty bands): 41 s on 4 vCPUs (Intel Xeon).", "Together these used 14 vCPU-minutes."]}}